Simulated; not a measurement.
{"material": "A free film of θ (C2/m) Al2O3 with (001) faces, 6 layers of cations thick, in a 2×1 cell, at its crystal's own lattice, with 1 × (3 O replaced by 2 N) on each face of the cell", "series": ["A free film of θ (C2/m) Al2O3 with (001) faces, 6 layers of cations thick, in a 2×1 cell, at its crystal's own lattice, with both faces ended alike. What changes is the ending."], "method": "Plane-wave PAW DFT in VASP 6.6.1, with static nuclei and a 600 eV cutoff, on a neutral periodic film of Al24O30N4 with 14 Å of vacuum and a dipole correction. It was cut from the crystal's r²SCAN+rVV10 structure (indexed on a cell of 11.771, 2.904 and 5.610 Å at 90.0°, 104.0° and 90.0°), with a face of 5.807 × 6.062 Å at 76.1°. Energies are on a 2×2 k-mesh that is shifted off Γ. Levels are on a 2×2 one with Γ, which can miss a band's edge, and so are HSE06's energies, as differences from r²SCAN+rVV10's. One-shot HSE06 is HSE06's energy and levels on r²SCAN+rVV10's orbitals, without self-consistency. There is no vibrational energy, substrate or electrode. The learned potential PET-MAD, with an electrostatic term of ours, relaxed 1052 arrangements of a face on 2 cuts of the crystal, with the inside held, and then 41 whole films. It also relaxed 8 starts made from the forms that like films take at another thickness or strain, in a smaller cell or in a like compound. This film comes from such a start. With steps from PET-MAD, r²SCAN+rVV10 relaxed 6 structures, and this is the lowest that keeps the phase. The others ended +0.14, +0.28, +1.23, +1.25 and +1.27 eV from it. No larger cell was searched, and no other phase unless this film or a like one fell into it. Its cations were cut only as they can be in the face's smallest cell. Every atom was free, with no symmetry. The other functionals' values are single points on that structure and on its crystal's. By our own marks, a film keeps its phase if at most a twentieth of its middle layers' bonds break, as few are new, and as vectors they lie within 0.35 Å of the crystal's on average. A bond that moves by over 1.2 Å counts as broken.", "known_errors": ["We have no measured energy for this sort of ending.", "The crystals' ionisation energies in HSE06, one-shot or self-consistent, against 9 from photoemission on oxides and GaN: 7% off on average (our mark is 10%), and 3 are too large in size; the changes between them are 71% off (mark 50%), and 24 of 27 go the right way. This missed our marks.", "A search with twice the effort, from another seed, found a lower form, by over 0.02 J/m², in 3 of 34 films with an ending or moved ions that keep their phase. The largest gain was 0.09 J/m², or 8% of their mean surface energy.", "The records give the forms so found, but a film with no such start may have missed as much.", "In PBEsol, Quantum ESPRESSO's energies for each area differ from VASP's by 1.1% on average, in 82 of our bare films.", "On average over the 27 of our bare Al2O3 films that had both, one-shot HSE06 differs from self-consistent HSE06 by 0.2% in the energy for each area, +0.06 eV (+0.8%) in the ionisation energy and -0.01 eV (-0.2%) in the gap."], "thickness_at_the_crystal's_density_nm": 1.63, "r²SCAN+rVV10_phase": "Of the 56 bonds that its middle has as cut, it has broken 0, and it has made 0 new. As vectors they lie 0.06 Å from the crystal's. The coordination there is 4.9. So it keeps its phase.", "energies": {"about": "The film's energy over that of its crystal and the gases, for the area of its two faces, so it's their mean. The cell takes up 4 NH3 and gives off 6 H2O, as free molecules at 0 K.", "surface_energy_J_per_m2": {"r²SCAN+rVV10": 4.626, "r²SCAN": 4.39, "PBEsol": 3.98, "LDA": 4.379, "one-shot HSE06": 4.001, "spread_as_percent_of_the_main_value": 14}, "the_compound's_usual_phase": "α (corundum, R-3c)", "the_film's_energy_over_that_phase's_crystal_and_the_gases_meV_per_cation": {"r²SCAN+rVV10": 899.3, "r²SCAN": 835.0, "PBEsol": 802.2, "LDA": 906.3, "one-shot HSE06": 756.4}, "its_own_crystal's_part_of_that_meV_per_cation": {"r²SCAN+rVV10": 76.9, "r²SCAN": 54.6, "PBEsol": 94.7, "LDA": 127.8, "one-shot HSE06": 45.1}, "coverage": "2.93 × (3 O replaced by 2 N) per nm²", "energy_of_the_change_from_the_bare_film_eV": {"for": "each (3 O replaced by 2 N)", "r²SCAN+rVV10": 5.679, "r²SCAN": 5.635, "PBEsol": 4.843, "LDA": 5.278, "one-shot HSE06": 5.112, "methods_agree_on_the_sign": "yes"}}, "r²SCAN+rVV10_stress": {"about": "The film's stress beyond its crystal's, as the mean of its two faces. It's positive where a face would shrink, and x is along the cell's first axis.", "surface_stress_N_per_m": {"xx": 0.58, "yy": -3.6, "xy": 1.11}}, "levels_eV": {"the_top's_vacuum_over_the_bottom's": {"r²SCAN+rVV10": 0.0, "r²SCAN": 0.0, "PBEsol": 0.0, "LDA": 0.0}, "about_the_edges": "Against the vacuum beside each face. The film's own edges are its last filled and first empty levels, wherever in the film they lie. The crystal's edges are those of the bulk, placed by the mean potential at the middle layers' cations, so they leave out surface states and confinement.", "the_film's_own_edges": {"r²SCAN+rVV10": {"top": {"ionisation_energy": 6.9, "electron_affinity": 2.87}, "bottom": {"ionisation_energy": 6.9, "electron_affinity": 2.87}, "gap": 4.04}, "one-shot HSE06": {"top": {"ionisation_energy": 7.62, "electron_affinity": 2.71}, "bottom": {"ionisation_energy": 7.62, "electron_affinity": 2.71}, "gap": 4.91}}, "the_crystal's_edges": {"r²SCAN+rVV10": {"top": {"ionisation_energy": 7.3, "electron_affinity": 1.73}, "bottom": {"ionisation_energy": 7.3, "electron_affinity": 1.73}, "gap": 5.56}, "one-shot HSE06": {"top": {"ionisation_energy": 8.14, "electron_affinity": 1.57}, "bottom": {"ionisation_energy": 8.14, "electron_affinity": 1.57}, "gap": 6.57}}, "change_in_the_crystal's_ionisation_energy_from_the_bare_film_as_the_faces'_mean": {"r²SCAN+rVV10": -1.17, "one-shot HSE06": -1.18, "methods_agree_on_the_sign": "yes"}}, "r²SCAN+rVV10_structure": {"about": "Coordinations are Hoppe's effective ones, with their weighted bond lengths. An anion's charge is Bader's, with its hydrogens'. A face's anions are those down to 1.2 Å under its outer layer of cations.", "space_group_within_0.05_A": "P-1", "its_cut_leaves_two_like_faces": true, "the_crystal": {"coordination": 4.9, "bond_A": 1.85, "bader_charge_e": 2.5, "anions": ["8 O on 3 cations at 1.81 Å, -1.66 e", "4 O on 4 cations at 1.93 Å, -1.68 e"]}, "layers_of_cations_from_the_top": {"coordination": [3.8, 4.8, 4.9, 4.9, 4.8, 3.8], "bond_A": [1.815, 1.857, 1.851, 1.851, 1.857, 1.815], "bader_charge_e": [2.46, 2.49, 2.5, 2.5, 2.49, 2.46]}, "spacings_between_them_A": [2.563, 2.583, 2.831, 2.583, 2.563], "their_changes_from_the_crystal's_percent": [-9.7, -0.8, -0.2, -0.8, -9.7], "each_face's_anions_and_any_foreign_ones_inside": {"top": ["1 N on 4 cations at 1.82 Å, -2.38 e", "1 O on 2 cations at 1.72 Å, -1.64 e", "3 O on 3 cations at 1.84 Å, -1.68 e"], "bottom": ["1 N on 4 cations at 1.82 Å, -2.38 e", "1 O on 2 cations at 1.72 Å, -1.64 e", "3 O on 3 cations at 1.84 Å, -1.68 e"], "inside": ["2 N on 4 cations at 1.91 Å, -2.37 e"]}, "cell_A": [[5.807, 0.0, 0.0], [1.452, 5.886, 0.0], [0.0, 0.0, 28.8]], "fractional_positions": {"O": "0.8045 0.0774 0.7564; 0.2971 0.7927 0.7560; 0.8466 0.6228 0.7499; 0.1807 0.2836 0.7088; 0.0233 0.8944 0.6731; 0.8706 0.5507 0.6382; 0.3456 0.5590 0.6347; 0.2082 0.1681 0.6079; 0.7069 0.1713 0.6060; 0.5427 0.8332 0.5830; 0.0374 0.8395 0.5823; 0.8857 0.4540 0.5487; 0.3881 0.4528 0.5476; 0.7275 0.0850 0.5200; 0.2279 0.0881 0.5200; 0.0778 0.6862 0.4800; 0.5782 0.6893 0.4800; 0.9176 0.3214 0.4523; 0.4200 0.3203 0.4513; 0.2685 0.9348 0.4177; 0.7631 0.9411 0.4170; 0.5991 0.6031 0.3940; 0.0978 0.6062 0.3921; 0.9605 0.2154 0.3653; 0.4355 0.2237 0.3618; 0.2828 0.8800 0.3269; 0.1254 0.4909 0.2912; 0.4595 0.1518 0.2501; 0.0091 0.9820 0.2440; 0.5017 0.6971 0.2436", "Al": "0.8951 0.3252 0.7357; 0.0111 0.8306 0.7353; 0.5462 0.6855 0.7231; 0.5054 0.1435 0.7173; 0.1535 0.3911 0.6494; 0.6412 0.4137 0.6415; 0.2815 0.8695 0.6330; 0.7875 0.8645 0.6315; 0.4651 0.1382 0.5592; 0.9645 0.1395 0.5589; 0.0961 0.6166 0.5397; 0.5958 0.6176 0.5388; 0.7098 0.1565 0.4612; 0.2096 0.1577 0.4603; 0.3413 0.6348 0.4411; 0.8407 0.6360 0.4408; 0.5186 0.9099 0.3685; 0.0246 0.9048 0.3670; 0.6650 0.3606 0.3585; 0.1526 0.3832 0.3506; 0.8007 0.6310 0.2827; 0.7600 0.0890 0.2769; 0.2950 0.9441 0.2647; 0.4110 0.4494 0.2643", "N": "0.6163 0.3883 0.7031; 0.5338 0.9045 0.6767; 0.7724 0.8701 0.3233; 0.6899 0.3863 0.2969"}}, "notes_on_the_results": {"doubts": ["It lies on another cut of the crystal than the one that breaks the fewest bonds, on which it ended higher or left its phase. Like films may lie on either cut, and a difference between them can be mainly due to that."]}, "run_times": ["a crystal's r²SCAN+rVV10 relaxation in VASP, with steps from PET-MAD (10 atoms): 394 s on 16 vCPUs (Intel Xeon).", "a search of the faces with the learned potential PET-MAD, 7 runs (30 to 58 atoms): 95 to 509 s each on 16 vCPUs (AMD EPYC, Intel Xeon).", "a film's r²SCAN+rVV10 relaxation in VASP, with steps from PET-MAD, 12 runs (30 to 58 atoms): 283 to 679 s each on 16 vCPUs (AMD EPYC, Intel Xeon).", "relaxations with the learned potential PET-MAD, 8 runs (30 to 58 atoms): 21 to 42 s each on 8 vCPUs (AMD EPYC, Intel Xeon).", "a film's single points in VASP, in r²SCAN+rVV10, r²SCAN, PBEsol and the LDA, with Bader's charges by critic2, 2 runs (30 to 58 atoms): 188 to 626 s each on 16 vCPUs (AMD EPYC, Intel Xeon).", "a film's one-shot HSE06 single point in VASP, after one in r²SCAN+rVV10, 2 runs (30 to 58 atoms): 105 to 351 s each on 16 vCPUs (AMD EPYC, Intel Xeon).", "a crystal's single points in VASP, in r²SCAN+rVV10, r²SCAN, PBEsol and the LDA, with Bader's charges by critic2, 2 runs (10 to 20 atoms): 132 to 176 s each on 16 vCPUs (AMD EPYC).", "a crystal's one-shot HSE06 single point in VASP, after one in r²SCAN+rVV10 (20 atoms): 112 s on 16 vCPUs (Intel Xeon).", "a crystal's one-shot HSE06 single point in VASP, after one in r²SCAN+rVV10, 3 runs (10 atoms): 70 to 212 s each on 8 vCPUs (AMD EPYC).", "a crystal's r²SCAN+rVV10 relaxation in VASP, with steps from PET-MAD (10 atoms): 409 s on 8 vCPUs (AMD EPYC).", "a crystal's single points in VASP, in r²SCAN+rVV10, r²SCAN, PBEsol and the LDA, with Bader's charges by critic2, 2 runs (10 atoms): 143 to 185 s each on 8 vCPUs (AMD EPYC).", "a film's HSE06 single point in VASP, after one in r²SCAN+rVV10 (30 atoms): 466 s on 32 vCPUs (AMD EPYC).", "a crystal's HSE06 single point in VASP, after one in r²SCAN+rVV10 (10 atoms): 370 s on 16 vCPUs (AMD EPYC).", "a molecule's r²SCAN+rVV10 relaxation in VASP, and its single points in the other functionals, 2 runs (3 to 4 atoms): 344 to 457 s each on 16 vCPUs (AMD EPYC, Intel Xeon)."]}